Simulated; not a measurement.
{"material": "WB₂ on InGaAs₂(001)", "family": "metallic compounds on III–V and II–VI semiconductors", "design": {"semiconductor": "InGaAs2", "face": "(001)", "contact": "WB2"}, "name": "WB₂ on InGaAs₂(001)", "semiconductor": "InGaAs2", "semiconductor_face": "(001)", "contact": "WB2", "contact_structure": "relaxed from COD 1510852", "contact_space_group": "P6_3/mmc", "spin": "none, so any magnetic order is left out", "terminating_element": null, "segregated_element": null, "method": "Periodic cells of alternating semiconductor and contact, each with two interfaces and its own orientation of the contact, which takes the strain. The learned potential PET-MAD chose each cell's endings and arrangement. Our DFT code then relaxed all but the semiconductor's middle in r²SCAN (PAW, 480 eV). A barrier joins r²SCAN's Fermi level to the bulk's HSE06 band edges through the electrostatic potential in that middle, with spin–orbit coupling in the valence edge. It and the interface energy are means of the cell's two interfaces. The interface energy is against the bulk semiconductor and the strained contact, whose strain energy is the learned potential's, at the chemical potentials given, which are in the middle of any range that is left free, and against the pure element for any added atoms. That with no reservoir has each cell at the potentials that favour it least, of those that the two crystals allow with the difference between the two mixed elements held as given. A relaxation has settled once its forces are under 0.12 eV/Å and the next step promises under 0.03 eV, or once they are under 0.35 eV/Å and two steps have gained under 0.03 eV.", "check_against_measurements": {"summary": "This method failed its comparison with measurements on such contacts. Against 47 published barriers of cleanly laid contacts on III–V crystals, nearly all pure metals and two on an antimony-covered face, it was 0.30 eV off (root mean square), and 0.19 eV too low on average. The difference between two contacts on one crystal was 0.22 eV off, which is worse than the 0.17 eV of predicting none, though the difference between two semiconductors under one metal did beat that. These compounds, the ordered alloys and interface energies are unchecked. So these values are this method's, and aren't known to be a real contact's.", "properties": {}}, "notes": ["arsenic's chemical potential is against its layers as r²SCAN relaxed them, which lie much further apart than in grey arsenic", "every interface is clean and at 0 K; the search lets the outer 3 to 4 Å of each crystal mix, which for a reactive metal can take up most or all of the contact, as that may be only 11 Å thick", "the search is short and can miss the lowest arrangement, and the barriers have no image lowering or band bending", "the k-mesh is shifted to leave out the zone's centre, so states at a band's very edge aren't sampled; a negative barrier means that the Fermi level lies in the band, and its size is rough", "VASP supplied the band edges' small steps from the k-mesh to the true extrema, and the spin–orbit shift", "the two mixed elements' chemical potentials differ as the energies of formation of InAs and GaAs do, or as nearly as the contact allows", "InGaAs₂ is an ordered crystal, which stands for the alloy with equal parts"], "caution": "Some of these results are doubtful; see the notes after them.", "electron_barrier_eV": -0.31, "hole_barrier_eV": 0.83, "hse06_band_gap_eV": 0.52, "interface_energy_J_per_m2": 1.87, "interface_energy_with_no_reservoir_J_per_m2": 2.53, "values_are": "means over the cells", "cells_without_a_result": 0, "barrier_standard_error_eV": 0.09, "barrier_standard_error_is": "from the difference between a cell's two interfaces", "chemical_potentials_against_the_elements_eV": {"In": -0.36, "Ga": -0.49, "As": -0.36, "W": -0.5, "B": -0.25}, "cells": [{"contact_face": "(0001)", "contact_strains_percent": [1.2, -6.9], "area_angstrom2": 103.5, "formula": "As48B140Ga25In29W56", "electron_barrier_eV": -0.4, "hole_barrier_eV": 0.92, "interface_energy_J_per_m2": 1.72, "rough_electron_barriers_at_the_semiconductors_upper_and_lower_faces_from_the_field_in_its_middle_eV": [-0.22, -0.57], "k_mesh": [4, 2, 1], "largest_force_eV_per_angstrom": 0.066, "relaxation_settled": true, "thickest_mixed_layer_angstrom": 0.0, "contact_atoms": 196, "contact_atoms_over_3.6_angstrom_from_the_semiconductors": 140, "structure_from_the_learned_potential": {"lattice_angstrom": [[4.154, 4.154, 0.0], [-12.462, 12.462, 0.0], [3.841, -7.986, 42.218]], "species": ["B", "B", "B", "B", "B", "B", "B", "B", "B", "B", "B", "B", "B", "B", "W", "W", "W", "W", "W", "W", "W", "W", "W", "W", "W", "W", "W", "W", "B", "B", "B", "B", "B", "B", "B", "B", "B", "B", "B", "B", "B", "B", "B", "B", "B", "B", "B", "B", "B", "B", "B", "B", "B", "B", "B", "B", "In", "Ga", "In", "In", "In", "In", "As", "As", "As", "As", "As", "As", "Ga", "Ga", "Ga", "Ga", "Ga", "Ga", "As", "As", "As", "As", "As", "As", "In", "In", "In", "In", "In", "In", "As", "As", "As", "As", "As", "As", "Ga", "Ga", "Ga", "Ga", "Ga", "Ga", "As", "As", "As", "As", "As", "As", "In", "In", "In", "In", "In", "In", "As", "As", "As", "As", "As", "As", "Ga", "Ga", "Ga", "Ga", "Ga", "Ga", "As", "As", "As", "As", "As", "As", "In", "In", "In", "In", "In", "In", "As", "As", "As", "As", "As", "As", "Ga", "Ga", "Ga", "Ga", "Ga", "Ga", "As", "As", "As", "As", "As", "As", "In", "In", "In", "In", "In", "In", "B", "B", "B", "B", "B", "B", "B", "B", "B", "B", "B", "B", "B", "B", "B", "B", "B", "B", "B", "B", "B", "B", "B", "B", "B", "B", "B", "B", "W", "W", "W", "W", "W", "W", "W", "W", "W", "W", "W", "W", "W", "W", "B", "B", "B", "B", "B", "B", "B", "B", "B", "B", "B", "B", "B", "B", "B", "B", "B", "B", "B", "B", "B", "B", "B", "B", "B", "B", "B", "B", "W", "W", "W", "W", "W", "W", "W", "W", "W", "W", "W", "W", "W", "W", "B", "B", "B", "B", "B", "B", "B", "B", "B", "B", "B", "B", "B", "B", "B", "B", "B", "B", "B", "B", "B", "B", "B", "B", "B", "B", "B", "B", "W", "W", "W", "W", "W", "W", "W", "W", "W", "W", "W", "W", "W", "W", "B", "B", "B", "B", "B", "B", "B", "B", "B", "B", "B", "B", "B", "B"], "cartesian_positions_angstrom": [[-4.236, 8.76, -15.64], [-0.966, 4.902, -15.639], [-0.377, 1.938, -15.636], [-3.645, 5.792, -15.639], [-4.83, 11.734, -15.634], [1.701, 4.018, -15.634], [-6.908, 9.654, -15.635], [-8.087, 15.587, -15.627], [-1.562, 7.873, -15.634], [-7.498, 12.622, -15.627], [1.109, 6.984, -15.633], [-6.314, 6.682, -15.632], [-9.575, 10.542, -15.624], [-10.164, 13.507, -15.625], [-2.03, 6.226, -14.064], [-5.296, 10.09, -14.054], [1.24, 2.37, -14.052], [3.311, 4.45, -14.047], [-7.37, 8.008, -14.049], [-4.698, 7.115, -14.048], [-1.432, 3.265, -14.044], [0.643, 5.342, -14.045], [-4.107, 4.151, -14.046], [-2.624, 9.19, -14.042], [-7.96, 10.976, -14.037], [-8.554, 13.948, -14.034], [-10.628, 11.858, -14.026], [-5.893, 13.062, -14.026], [-0.316, 2.006, -12.421], [-3.606, 5.858, -12.402], [-3.736, 10.472, -12.406], [-8.04, 15.663, -12.391], [-0.445, 6.617, -12.391], [-4.771, 11.79, -12.388], [-6.862, 9.702, -12.394], [-6.277, 6.752, -12.39], [-8.469, 9.276, -12.381], [-4.187, 8.831, -12.378], [-9.645, 15.235, -12.379], [-0.912, 4.97, -12.377], [-11.739, 13.152, -12.366], [2.228, 5.724, -12.366], [-10.123, 13.56, -12.368], [1.158, 7.059, -12.365], [-5.785, 8.404, -12.353], [0.136, 3.645, -12.364], [-7.456, 12.682, -12.36], [1.736, 4.069, -12.356], [-6.386, 11.378, -12.35], [-3.14, 7.507, -12.357], [-5.21, 5.413, -12.357], [-9.051, 12.255, -12.344], [-1.525, 7.917, -12.34], [-2.525, 4.554, -12.325], [-9.513, 10.606, -12.334], [-6.99, 14.334, -12.289], [-2.058, 6.226, -10.439], [-6.246, 14.526, -10.254], [-10.318, 14.632, -10.222], [-6.281, 10.358, -10.209], [1.987, 6.202, -10.148], [-6.106, 6.223, -10.16], [-8.452, 10.376, -8.734], [-8.175, 14.557, -8.706], [-4.144, 10.351, -8.706], [0.022, 2.122, -8.697], [-0.098, 6.23, -8.624], [-4.028, 6.247, -8.624], [-8.347, 8.301, -7.318], [-8.312, 12.465, -7.315], [-4.146, 4.164, -7.261], [-4.155, 8.312, -7.258], [0.052, 0.018, -7.306], [0.012, 4.163, -7.255], [-6.246, 12.445, -5.944], [-10.363, 12.475, -5.934], [-2.073, 8.317, -5.919], [-6.258, 8.311, -5.952], [2.114, 4.156, -5.949], [-2.068, 4.145, -5.917], [-6.231, 10.385, -4.323], [-10.385, 10.385, -4.323], [-2.077, 6.231, -4.323], [-6.231, 6.231, -4.323], [2.077, 2.077, -4.323], [-2.077, 2.077, -4.323], [-4.154, 10.385, -2.726], [-8.308, 10.385, -2.726], [0.0, 6.231, -2.726], [-4.154, 6.231, -2.726], [-8.308, 14.54, -2.726], [0.0, 2.077, -2.726], [-8.308, 8.308, -1.363], [-8.308, 12.462, -1.363], [-4.154, 4.154, -1.363], [-4.154, 8.308, -1.363], [0.0, 0.0, -1.363], [0.0, 4.154, -1.363], [-6.231, 12.462, 0.0], [-10.385, 12.462, 0.0], [-2.077, 8.308, 0.0], [-6.231, 8.308, 0.0], [2.077, 4.154, 0.0], [-2.077, 4.154, 0.0], [-6.231, 10.385, 1.597], [-10.385, 10.385, 1.597], [-2.077, 6.231, 1.597], [-6.231, 6.231, 1.597], [2.077, 2.077, 1.597], [-2.077, 2.077, 1.597], [-4.154, 10.385, 3.195], [-8.308, 10.385, 3.195], [0.0, 6.231, 3.195], [-4.154, 6.231, 3.195], [-8.308, 14.54, 3.195], [0.0, 2.077, 3.195], [-8.308, 8.308, 4.557], [-8.308, 12.462, 4.557], [-4.154, 4.154, 4.557], [-4.154, 8.308, 4.557], [0.0, 0.0, 4.557], [0.0, 4.154, 4.557], [-6.23, 12.463, 5.924], [-10.39, 12.465, 5.925], [-2.081, 8.31, 5.926], [-6.231, 8.304, 5.936], [2.081, 4.158, 5.929], [-2.072, 4.147, 5.922], [-2.076, 6.227, 7.507], [2.074, 2.08, 7.516], [-6.247, 14.542, 7.515], [-6.222, 10.392, 7.522], [-2.058, 2.081, 7.526], [-2.107, 10.377, 7.534], [-4.153, 6.18, 9.105], [-8.318, 10.425, 9.106], [0.006, 6.235, 9.114], [-8.32, 14.526, 9.134], [0.016, 2.098, 9.146], [-4.173, 10.397, 9.162], [-4.162, 8.245, 10.438], [4.15, 4.147, 10.452], [-8.332, 8.384, 10.478], [0.005, 4.197, 10.492], [-4.135, 4.128, 10.503], [-8.31, 12.458, 10.52], [-2.098, 8.293, 11.822], [-6.239, 8.28, 11.832], [2.113, 4.241, 11.858], [-10.433, 12.427, 11.886], [-6.238, 12.532, 11.892], [-2.039, 4.094, 11.909], [-5.752, 10.387, 13.311], [-2.678, 10.353, 13.356], [2.009, 2.117, 13.356], [-2.194, 6.221, 13.38], [-6.365, 14.573, 13.595], [-1.637, 2.076, 13.602], [0.104, 2.483, 15.491], [-8.039, 14.486, 15.541], [-5.808, 7.239, 15.553], [-9.071, 11.096, 15.554], [-3.158, 6.343, 15.554], [-11.737, 11.979, 15.554], [-0.347, 0.822, 15.557], [-0.476, 5.439, 15.565], [-9.657, 14.052, 15.564], [-6.413, 10.202, 15.568], [1.133, 5.874, 15.576], [-2.561, 3.369, 15.581], [-3.611, 4.687, 15.584], [-2.106, 9.737, 15.587], [-4.314, 12.285, 15.586], [-1.051, 8.418, 15.587], [-0.953, 3.804, 15.587], [-4.783, 10.638, 15.584], [-1.516, 6.772, 15.588], [1.721, 2.915, 15.589], [-4.205, 7.675, 15.59], [-6.872, 8.551, 15.592], [-5.369, 13.592, 15.592], [-6.991, 13.16, 15.592], [-7.463, 11.526, 15.594], [-3.727, 9.301, 15.601], [-10.138, 12.407, 15.608], [2.2, 4.56, 15.607], [1.219, 1.215, 17.243], [3.305, 3.275, 17.244], [-3.221, 10.999, 17.248], [-4.709, 5.963, 17.248], [-2.633, 8.025, 17.249], [-2.045, 5.068, 17.25], [-5.309, 8.932, 17.253], [-5.898, 11.888, 17.254], [-7.972, 9.824, 17.255], [0.04, 7.136, 17.255], [-8.569, 12.788, 17.257], [0.622, 4.167, 17.258], [-1.445, 2.097, 17.26], [-10.641, 10.708, 17.261], [1.688, 2.852, 18.832], [1.092, 5.811, 18.836], [-1.579, 6.706, 18.837], [-4.839, 10.568, 18.837], [-2.169, 9.673, 18.837], [-8.106, 14.424, 18.838], [-10.182, 12.355, 18.839], [-7.51, 11.463, 18.841], [-4.246, 7.602, 18.84], [-6.915, 8.492, 18.841], [-0.389, 0.769, 18.84], [-3.656, 4.63, 18.841], [-5.432, 13.534, 18.843], [-0.986, 3.742, 18.844], [-7.976, 9.812, 19.484], [-5.9, 11.888, 19.485], [-8.571, 12.78, 19.483], [1.22, 1.205, 19.479], [-10.648, 10.702, 19.484], [3.296, 3.28, 19.479], [0.625, 4.168, 19.483], [-2.046, 5.06, 19.484], [-1.452, 2.09, 19.484], [0.032, 7.136, 19.483], [-2.637, 8.028, 19.482], [-5.305, 8.921, 19.483], [-4.714, 5.952, 19.481], [-3.228, 10.996, 19.481], [-6.914, 8.493, 21.056], [-4.837, 10.57, 21.056], [-7.508, 11.461, 21.057], [-10.18, 12.352, 21.056], [-5.43, 13.537, 21.058], [-8.103, 14.428, 21.057], [1.688, 2.854, 21.054], [-0.984, 3.743, 21.058], [-0.389, 0.775, 21.055], [1.093, 5.819, 21.057], [-1.576, 6.711, 21.056], [-4.244, 7.602, 21.056], [-3.654, 4.634, 21.056], [-2.167, 9.678, 21.056], [-6.412, 10.177, 22.713], [-4.335, 12.254, 22.713], [-7.007, 13.145, 22.712], [-9.68, 14.035, 22.712], [-9.084, 11.068, 22.712], [-11.756, 11.958, 22.712], [2.189, 4.54, 22.712], [-0.482, 5.43, 22.714], [0.112, 2.462, 22.713], [-2.559, 3.353, 22.714], [-1.073, 8.397, 22.716], [-3.742, 9.287, 22.715], [-3.15, 6.32, 22.716], [-5.819, 7.21, 22.716], [-8.015, 9.765, 22.713], [-5.938, 11.842, 22.713], [-8.61, 12.732, 22.712], [1.18, 1.16, 22.712], [-10.687, 10.656, 22.712], [3.257, 3.237, 22.712], [0.586, 4.127, 22.713], [-2.085, 5.017, 22.716], [-1.491, 2.05, 22.713], [-0.007, 7.094, 22.715], [-2.675, 7.984, 22.716], [-5.344, 8.874, 22.714], [-4.752, 5.906, 22.716], [-3.267, 10.951, 22.714], [-6.915, 8.496, 24.368], [-4.838, 10.573, 24.369], [-7.51, 11.463, 24.368], [-10.181, 12.354, 24.365], [-5.432, 13.539, 24.366], [-8.105, 14.43, 24.365], [1.686, 2.858, 24.368], [-0.985, 3.75, 24.37], [-0.391, 0.78, 24.367], [1.092, 5.826, 24.368], [-1.576, 6.716, 24.375], [-4.244, 7.606, 24.375], [-3.653, 4.64, 24.375], [-2.167, 9.682, 24.373], [-7.98, 9.815, 25.941], [-5.904, 11.89, 25.94], [-8.576, 12.78, 25.941], [1.216, 1.206, 25.941], [-10.652, 10.701, 25.935], [3.29, 3.283, 25.939], [0.621, 4.176, 25.941], [-2.047, 5.067, 25.95], [-1.455, 2.099, 25.938], [0.029, 7.144, 25.948], [-2.638, 8.031, 25.952], [-5.309, 8.923, 25.943], [-4.715, 5.957, 25.949], [-3.232, 10.999, 25.942]]}, "structure_relaxed_in_r2scan": {"lattice_angstrom": [[4.154, 4.154, 0.0], [-12.462, 12.462, 0.0], [3.837, -7.992, 42.223]], "species": ["B", "B", "B", "B", "B", "B", "B", "B", "B", "B", "B", "B", "B", "B", "W", "W", "W", "W", "W", "W", "W", "W", "W", "W", "W", "W", "W", "W", "B", "B", "B", "B", "B", "B", "B", "B", "B", "B", "B", "B", "B", "B", "B", "B", "B", "B", "B", "B", "B", "B", "B", "B", "B", "B", "B", "B", "In", "Ga", "In", "In", "In", "In", "As", "As", "As", "As", "As", "As", "Ga", "Ga", "Ga", "Ga", "Ga", "Ga", "As", "As", "As", "As", "As", "As", "In", "In", "In", "In", "In", "In", "As", "As", "As", "As", "As", "As", "Ga", "Ga", "Ga", "Ga", "Ga", "Ga", "As", "As", "As", "As", "As", "As", "In", "In", "In", "In", "In", "In", "As", "As", "As", "As", "As", "As", "Ga", "Ga", "Ga", "Ga", "Ga", "Ga", "As", "As", "As", "As", "As", "As", "In", "In", "In", "In", "In", "In", "As", "As", "As", "As", "As", "As", "Ga", "Ga", "Ga", "Ga", "Ga", "Ga", "As", "As", "As", "As", "As", "As", "In", "In", "In", "In", "In", "In", "B", "B", "B", "B", "B", "B", "B", "B", "B", "B", "B", "B", "B", "B", "B", "B", "B", "B", "B", "B", "B", "B", "B", "B", "B", "B", "B", "B", "W", "W", "W", "W", "W", "W", "W", "W", "W", "W", "W", "W", "W", "W", "B", "B", "B", "B", "B", "B", "B", "B", "B", "B", "B", "B", "B", "B", "B", "B", "B", "B", "B", "B", "B", "B", "B", "B", "B", "B", "B", "B", "W", "W", "W", "W", "W", "W", "W", "W", "W", "W", "W", "W", "W", "W", "B", "B", "B", "B", "B", "B", "B", "B", "B", "B", "B", "B", "B", "B", "B", "B", "B", "B", "B", "B", "B", "B", "B", "B", "B", "B", "B", "B", "W", "W", "W", "W", "W", "W", "W", "W", "W", "W", "W", "W", "W", "W", "B", "B", "B", "B", "B", "B", "B", "B", "B", "B", "B", "B", "B", "B"], "cartesian_positions_angstrom": [[-4.237, 8.767, -15.619], [-0.974, 4.908, -15.622], [-0.382, 1.939, -15.616], [-3.645, 5.8, -15.621], [-4.832, 11.736, -15.613], [1.698, 4.019, -15.613], [-6.908, 9.659, -15.615], [-8.092, 15.591, -15.61], [-1.565, 7.877, -15.618], [-7.502, 12.625, -15.609], [1.103, 6.987, -15.614], [-6.315, 6.69, -15.616], [-9.579, 10.544, -15.607], [-10.169, 13.511, -15.612], [-2.031, 6.226, -14.044], [-5.297, 10.086, -14.025], [1.237, 2.366, -14.026], [3.312, 4.444, -14.02], [-7.373, 8.008, -14.017], [-4.696, 7.123, -14.017], [-1.437, 3.265, -14.017], [0.638, 5.331, -14.014], [-4.107, 4.149, -14.015], [-2.623, 9.188, -14.016], [-7.963, 10.977, -14.005], [-8.558, 13.943, -14.004], [-10.633, 11.862, -14.008], [-5.893, 13.054, -14.007], [-0.321, 1.997, -12.41], [-3.597, 5.855, -12.407], [-3.725, 10.478, -12.405], [-8.044, 15.657, -12.398], [-0.45, 6.62, -12.407], [-4.778, 11.79, -12.378], [-6.865, 9.698, -12.399], [-6.273, 6.751, -12.413], [-8.464, 9.281, -12.4], [-4.191, 8.831, -12.388], [-9.641, 15.24, -12.396], [-0.922, 4.964, -12.375], [-11.732, 13.149, -12.372], [2.231, 5.722, -12.408], [-10.127, 13.553, -12.375], [1.152, 7.047, -12.377], [-5.78, 8.41, -12.343], [0.145, 3.645, -12.388], [-7.459, 12.682, -12.353], [1.737, 4.066, -12.337], [-6.38, 11.386, -12.372], [-3.127, 7.514, -12.37], [-5.196, 5.426, -12.374], [-9.048, 12.256, -12.359], [-1.522, 7.927, -12.345], [-2.524, 4.549, -12.343], [-9.52, 10.601, -12.349], [-6.99, 14.337, -12.338], [-2.058, 6.236, -10.409], [-6.239, 14.51, -10.288], [-10.342, 14.574, -10.235], [-6.27, 10.368, -10.222], [2.008, 6.262, -10.186], [-6.146, 6.226, -10.188], [-8.438, 10.376, -8.724], [-8.183, 14.552, -8.718], [-4.155, 10.355, -8.665], [0.012, 2.114, -8.664], [-0.064, 6.226, -8.607], [-4.072, 6.239, -8.611], [-8.344, 8.312, -7.304], [-8.309, 12.466, -7.326], [-4.153, 4.158, -7.257], [-4.164, 8.304, -7.249], [0.04, 0.0, -7.304], [0.014, 4.16, -7.246], [-6.251, 12.451, -5.937], [-10.364, 12.474, -5.935], [-2.079, 8.314, -5.913], [-6.262, 8.312, -5.935], [2.112, 4.152, -5.934], [-2.072, 4.15, -5.913], [-6.231, 10.385, -4.323], [-10.385, 10.385, -4.323], [-2.077, 6.231, -4.323], [-6.231, 6.231, -4.323], [2.077, 2.077, -4.323], [-2.077, 2.077, -4.323], [-4.154, 10.385, -2.726], [-8.308, 10.385, -2.726], [0.0, 6.231, -2.726], [-4.154, 6.231, -2.726], [-8.308, 14.54, -2.726], [0.0, 2.077, -2.726], [-8.308, 8.308, -1.363], [-8.308, 12.462, -1.363], [-4.154, 4.154, -1.363], [-4.154, 8.308, -1.363], [0.0, 0.0, -1.363], [0.0, 4.154, -1.363], [-6.231, 12.462, 0.0], [-10.385, 12.462, 0.0], [-2.077, 8.308, 0.0], [-6.231, 8.308, 0.0], [2.077, 4.154, 0.0], [-2.077, 4.154, 0.0], [-6.231, 10.385, 1.597], [-10.385, 10.385, 1.597], [-2.077, 6.231, 1.597], [-6.231, 6.231, 1.597], [2.077, 2.077, 1.597], [-2.077, 2.077, 1.597], [-4.154, 10.385, 3.195], [-8.308, 10.385, 3.195], [0.0, 6.231, 3.195], [-4.154, 6.231, 3.195], [-8.308, 14.54, 3.195], [0.0, 2.077, 3.195], [-8.308, 8.308, 4.557], [-8.308, 12.462, 4.557], [-4.154, 4.154, 4.557], [-4.154, 8.308, 4.557], [0.0, 0.0, 4.557], [0.0, 4.154, 4.557], [-6.227, 12.466, 5.91], [-10.388, 12.47, 5.912], [-2.075, 8.315, 5.914], [-6.225, 8.322, 5.913], [2.083, 4.158, 5.912], [-2.068, 4.156, 5.908], [-2.053, 6.232, 7.506], [2.093, 2.084, 7.513], [-6.218, 14.545, 7.506], [-6.19, 10.399, 7.523], [-2.042, 2.083, 7.509], [-2.06, 10.399, 7.513], [-4.121, 6.207, 9.09], [-8.29, 10.434, 9.082], [0.039, 6.242, 9.096], [-8.293, 14.538, 9.107], [0.027, 2.103, 9.122], [-4.116, 10.425, 9.112], [-4.094, 8.295, 10.42], [4.183, 4.156, 10.438], [-8.266, 8.392, 10.469], [0.033, 4.198, 10.472], [-4.11, 4.142, 10.482], [-8.278, 12.469, 10.492], [-2.037, 8.329, 11.809], [-6.146, 8.344, 11.769], [2.138, 4.212, 11.831], [-10.393, 12.446, 11.856], [-6.201, 12.51, 11.835], [-2.018, 4.134, 11.866], [-5.528, 10.402, 13.271], [-2.648, 10.448, 13.296], [2.077, 2.112, 13.391], [-2.154, 6.255, 13.404], [-6.289, 14.532, 13.55], [-1.752, 2.083, 13.564], [0.105, 2.484, 15.524], [-8.053, 14.476, 15.56], [-5.825, 7.232, 15.556], [-9.074, 11.087, 15.572], [-3.165, 6.348, 15.581], [-11.739, 11.975, 15.592], [-0.359, 0.825, 15.576], [-0.479, 5.452, 15.591], [-9.66, 14.049, 15.606], [-6.42, 10.196, 15.567], [1.122, 5.871, 15.597], [-2.557, 3.381, 15.607], [-3.628, 4.691, 15.593], [-2.137, 9.72, 15.593], [-4.324, 12.273, 15.654], [-1.059, 8.423, 15.622], [-0.96, 3.798, 15.612], [-4.813, 10.61, 15.65], [-1.535, 6.763, 15.626], [1.713, 2.903, 15.624], [-4.229, 7.655, 15.613], [-6.893, 8.534, 15.605], [-5.389, 13.576, 15.612], [-7.0, 13.16, 15.631], [-7.479, 11.509, 15.616], [-3.739, 9.294, 15.667], [-10.149, 12.391, 15.632], [2.202, 4.567, 15.648], [1.207, 1.205, 17.236], [3.293, 3.269, 17.233], [-3.239, 10.984, 17.245], [-4.727, 5.955, 17.235], [-2.652, 8.015, 17.243], [-2.053, 5.062, 17.241], [-5.332, 8.911, 17.252], [-5.922, 11.87, 17.248], [-7.987, 9.814, 17.237], [0.031, 7.133, 17.24], [-8.583, 12.771, 17.248], [0.61, 4.167, 17.241], [-1.452, 2.096, 17.25], [-10.655, 10.694, 17.256], [1.673, 2.852, 18.834], [1.084, 5.815, 18.837], [-1.589, 6.707, 18.841], [-4.858, 10.561, 18.846], [-2.184, 9.674, 18.84], [-8.118, 14.422, 18.841], [-10.196, 12.351, 18.843], [-7.529, 11.459, 18.847], [-4.26, 7.599, 18.845], [-6.934, 8.485, 18.848], [-0.401, 0.772, 18.842], [-3.664, 4.632, 18.841], [-5.448, 13.533, 18.85], [-0.995, 3.744, 18.842], [-7.99, 9.809, 19.452], [-5.911, 11.884, 19.45], [-8.583, 12.78, 19.45], [1.211, 1.207, 19.442], [-10.659, 10.7, 19.453], [3.288, 3.281, 19.442], [0.619, 4.174, 19.444], [-2.051, 5.063, 19.448], [-1.457, 2.094, 19.45], [0.026, 7.14, 19.446], [-2.647, 8.028, 19.447], [-5.319, 8.916, 19.454], [-4.723, 5.95, 19.447], [-3.241, 10.992, 19.453], [-6.939, 8.484, 21.057], [-4.859, 10.56, 21.054], [-7.53, 11.448, 21.055], [-10.201, 12.343, 21.054], [-5.452, 13.527, 21.051], [-8.125, 14.419, 21.053], [1.668, 2.846, 21.046], [-1.0, 3.738, 21.049], [-0.411, 0.771, 21.051], [1.075, 5.812, 21.052], [-1.592, 6.707, 21.05], [-4.264, 7.593, 21.057], [-3.673, 4.627, 21.051], [-2.187, 9.665, 21.054], [-6.436, 10.165, 22.725], [-4.359, 12.242, 22.729], [-7.029, 13.135, 22.725], [-9.702, 14.026, 22.724], [-9.109, 11.056, 22.724], [-11.778, 11.948, 22.724], [2.169, 4.529, 22.722], [-0.501, 5.421, 22.726], [0.09, 2.454, 22.723], [-2.578, 3.342, 22.72], [-1.094, 8.384, 22.729], [-3.764, 9.276, 22.726], [-3.17, 6.309, 22.724], [-5.84, 7.196, 22.723], [-8.039, 9.758, 22.726], [-5.961, 11.836, 22.724], [-8.632, 12.727, 22.721], [1.158, 1.156, 22.723], [-10.711, 10.651, 22.721], [3.236, 3.233, 22.726], [0.566, 4.123, 22.722], [-2.104, 5.013, 22.724], [-1.512, 2.045, 22.729], [-0.026, 7.088, 22.726], [-2.696, 7.98, 22.726], [-5.367, 8.868, 22.726], [-4.773, 5.9, 22.73], [-3.29, 10.945, 22.724], [-6.933, 8.482, 24.397], [-4.859, 10.559, 24.396], [-7.529, 11.45, 24.399], [-10.197, 12.345, 24.394], [-5.452, 13.525, 24.395], [-8.122, 14.418, 24.393], [1.667, 2.849, 24.396], [-0.999, 3.738, 24.394], [-0.409, 0.765, 24.398], [1.074, 5.813, 24.403], [-1.592, 6.701, 24.401], [-4.263, 7.594, 24.401], [-3.67, 4.625, 24.405], [-2.187, 9.671, 24.399], [-7.984, 9.809, 26.001], [-5.907, 11.885, 26.0], [-8.579, 12.779, 26.001], [1.216, 1.206, 26.0], [-10.653, 10.7, 25.99], [3.29, 3.283, 25.999], [0.617, 4.175, 26.002], [-2.049, 5.063, 26.008], [-1.456, 2.096, 25.998], [0.027, 7.142, 26.006], [-2.641, 8.027, 26.008], [-5.313, 8.92, 26.001], [-4.72, 5.954, 26.006], [-3.235, 10.996, 25.999]]}}, {"contact_face": "(0001)", "contact_strains_percent": [-2.4, -6.1], "area_angstrom2": 86.3, "formula": "As40B120Ga20In26W49", "electron_barrier_eV": -0.22, "hole_barrier_eV": 0.74, "interface_energy_J_per_m2": 1.77, "rough_electron_barriers_at_the_semiconductors_upper_and_lower_faces_from_the_field_in_its_middle_eV": [-0.16, -0.29], "k_mesh": [6, 2, 1], "largest_force_eV_per_angstrom": 0.057, "relaxation_settled": true, "thickest_mixed_layer_angstrom": 0.0, "contact_atoms": 169, "contact_atoms_over_3.6_angstrom_from_the_semiconductors": 120, "structure_from_the_learned_potential": {"lattice_angstrom": [[4.154, 4.154, 0.0], [-12.462, 8.308, 0.0], [4.529, -2.473, 42.433]], "species": ["B", "B", "B", "B", "B", "B", "B", "B", "B", "B", "B", "B", "W", "W", "W", "W", "W", "W", "W", "W", "W", "W", "W", "W", "B", "B", "B", "B", "B", "B", "B", "B", "B", "B", "B", "B", "B", "B", "B", "B", "B", "B", "B", "B", "B", "B", "B", "B", "W", "In", "In", "In", "In", "In", "In", "As", "As", "As", "As", "As", "Ga", "Ga", "Ga", "Ga", "Ga", "As", "As", "As", "As", "As", "In", "In", "In", "In", "In", "As", "As", "As", "As", "As", "Ga", "Ga", "Ga", "Ga", "Ga", "As", "As", "As", "As", "As", "In", "In", "In", "In", "In", "As", "As", "As", "As", "As", "Ga", "Ga", "Ga", "Ga", "Ga", "As", "As", "As", "As", "As", "In", "In", "In", "In", "In", "As", "As", "As", "As", "As", "Ga", "Ga", "Ga", "Ga", "Ga", "As", "As", "As", "As", "As", "In", "In", "In", "In", "In", "B", "B", "B", "B", "B", "B", "B", "B", "B", "B", "B", "B", "B", "B", "B", "B", "B", "B", "B", "B", "B", "B", "B", "B", "W", "W", "W", "W", "W", "W", "W", "W", "W", "W", "W", "W", "B", "B", "B", "B", "B", "B", "B", "B", "B", "B", "B", "B", "B", "B", "B", "B", "B", "B", "B", "B", "B", "B", "B", "B", "W", "W", "W", "W", "W", "W", "W", "W", "W", "W", "W", "W", "B", "B", "B", "B", "B", "B", "B", "B", "B", "B", "B", "B", "B", "B", "B", "B", "B", "B", "B", "B", "B", "B", "B", "B", "W", "W", "W", "W", "W", "W", "W", "W", "W", "W", "W", "W", "B", "B", "B", "B", "B", "B", "B", "B", "B", "B", "B", "B"], "cartesian_positions_angstrom": [[0.439, 3.735, -15.778], [-6.486, 10.664, -15.778], [-11.332, 9.279, -15.778], [-0.257, 6.503, -15.776], [-2.335, 4.425, -15.775], [-8.563, 8.587, -15.772], [-5.104, 5.12, -15.772], [-1.64, 1.658, -15.771], [-9.258, 11.356, -15.773], [-3.031, 7.201, -15.768], [-5.792, 7.894, -15.766], [-7.873, 5.813, -15.765], [-0.74, 4.91, -14.181], [-7.654, 11.833, -14.182], [-1.419, 7.672, -14.174], [-3.504, 5.596, -14.176], [-0.04, 2.14, -14.171], [-6.968, 9.068, -14.169], [-9.04, 6.992, -14.17], [-2.809, 2.817, -14.171], [-9.739, 9.772, -14.172], [2.033, 4.216, -14.161], [-6.269, 6.294, -14.171], [-4.194, 8.371, -14.143], [-5.111, 5.139, -12.538], [-6.524, 10.7, -12.51], [-11.362, 9.306, -12.528], [0.401, 3.774, -12.507], [-0.279, 6.53, -12.495], [-1.866, 6.039, -12.489], [-3.029, 7.193, -12.499], [-7.429, 7.456, -12.507], [-9.273, 11.382, -12.496], [-8.581, 8.626, -12.491], [-1.184, 3.284, -12.506], [-0.484, 0.511, -12.486], [-7.888, 5.868, -12.483], [-8.114, 10.218, -12.481], [-5.829, 7.912, -12.509], [-2.368, 4.446, -12.526], [-1.665, 1.672, -12.462], [-6.709, 4.679, -12.497], [1.579, 2.611, -12.455], [-5.358, 9.552, -12.462], [0.882, 5.365, -12.464], [-4.65, 6.724, -12.463], [-3.963, 3.965, -12.446], [-10.179, 8.148, -12.487], [-4.184, 8.371, -11.031], [-10.488, 10.161, -10.252], [-1.97, 2.426, -10.208], [-1.974, 5.333, -10.163], [-10.477, 7.201, -10.148], [-5.614, 4.469, -10.17], [-6.854, 7.984, -10.13], [-4.134, 6.365, -8.938], [-8.351, 6.094, -8.921], [-8.341, 10.344, -8.728], [0.04, 6.277, -8.704], [0.007, 2.068, -8.566], [-8.328, 8.267, -7.285], [-4.127, 4.213, -7.288], [-4.151, 8.298, -7.32], [-0.033, -0.035, -7.267], [0.044, 4.184, -7.27], [-10.393, 8.281, -5.944], [-6.225, 4.174, -5.961], [-6.231, 8.289, -5.962], [2.083, 4.152, -5.9], [-2.059, 4.18, -5.943], [-6.231, 10.385, -4.323], [-2.077, 6.231, -4.323], [-6.231, 6.231, -4.323], [-10.385, 10.385, -4.323], [-2.077, 2.077, -4.323], [-8.308, 6.231, -2.726], [0.0, 6.231, -2.726], [-4.154, 6.231, -2.726], [-8.308, 10.385, -2.726], [0.0, 2.077, -2.726], [-8.308, 8.308, -1.363], [-4.154, 4.154, -1.363], [-4.154, 8.308, -1.363], [0.0, 0.0, -1.363], [0.0, 4.154, -1.363], [-10.385, 8.308, 0.0], [-6.231, 4.154, 0.0], [-6.231, 8.308, 0.0], [2.077, 4.154, 0.0], [-2.077, 4.154, 0.0], [-6.231, 10.385, 1.597], [-2.077, 6.231, 1.597], [-6.231, 6.231, 1.597], [-10.385, 10.385, 1.597], [-2.077, 2.077, 1.597], [-8.308, 6.231, 3.195], [0.0, 6.231, 3.195], [-4.154, 6.231, 3.195], [-8.308, 10.385, 3.195], [0.0, 2.077, 3.195], [-8.308, 8.308, 4.557], [-4.154, 4.154, 4.557], [-4.154, 8.308, 4.557], [0.0, 0.0, 4.557], [0.0, 4.154, 4.557], [-10.39, 8.307, 5.928], [-6.234, 4.149, 5.922], [-6.227, 8.305, 5.923], [2.078, 4.145, 5.937], [-2.072, 4.142, 5.929], [-6.233, 6.226, 7.507], [-2.086, 6.226, 7.511], [-6.229, 10.381, 7.512], [2.033, 2.068, 7.534], [-2.043, 2.07, 7.534], [-8.319, 10.34, 9.092], [0.003, 6.253, 9.096], [-4.164, 6.212, 9.124], [-8.3, 6.234, 9.121], [-0.006, 2.061, 9.199], [-4.159, 8.3, 10.436], [-0.013, 4.224, 10.484], [-8.293, 12.362, 10.491], [-8.326, 8.308, 10.494], [-4.135, 4.134, 10.493], [-2.114, 8.254, 11.843], [-6.201, 8.332, 11.85], [2.074, 4.138, 11.865], [-10.373, 8.192, 11.884], [-2.084, 4.239, 11.881], [1.505, 2.002, 13.297], [-1.568, 2.115, 13.316], [-6.235, 6.214, 13.346], [-2.281, 6.289, 13.579], [-6.034, 10.308, 13.592], [-8.445, 6.352, 15.501], [-4.031, 6.142, 15.534], [-3.57, 7.745, 15.541], [-0.812, 7.046, 15.554], [-4.753, 8.902, 15.559], [-7.511, 9.6, 15.568], [-5.643, 5.659, 15.567], [2.656, 3.589, 15.573], [-9.109, 9.121, 15.572], [-2.203, 2.195, 15.576], [-6.836, 6.834, 15.573], [0.578, 1.502, 15.574], [-10.27, 10.296, 15.58], [-0.101, 4.27, 15.58], [-7.057, 11.21, 15.585], [-1.263, 5.434, 15.587], [1.487, 4.747, 15.595], [-2.876, 4.955, 15.592], [-6.346, 8.431, 15.593], [-3.368, 3.37, 15.599], [-8.218, 12.376, 15.602], [-9.601, 7.536, 15.601], [-0.594, 2.684, 15.606], [-1.978, 8.213, 15.606], [-5.194, 7.28, 17.246], [-7.279, 5.208, 17.25], [-8.658, 10.747, 17.26], [1.037, 3.125, 17.261], [0.342, 5.9, 17.261], [-1.048, 1.058, 17.264], [-2.427, 6.593, 17.263], [-1.74, 3.819, 17.266], [-4.505, 4.52, 17.263], [-7.968, 7.971, 17.264], [-10.734, 8.669, 17.267], [-5.892, 10.053, 17.266], [-6.798, 6.803, 18.854], [-7.494, 9.57, 18.859], [-1.953, 8.193, 18.859], [-4.031, 6.112, 18.859], [1.51, 4.726, 18.864], [-10.261, 10.266, 18.865], [-0.568, 2.65, 18.865], [-3.34, 3.342, 18.864], [-4.72, 8.877, 18.862], [-9.568, 7.496, 18.865], [-8.184, 12.342, 18.867], [-1.26, 5.418, 18.866], [-5.891, 10.047, 19.501], [-7.276, 5.204, 19.495], [-7.968, 7.971, 19.499], [-5.199, 7.279, 19.494], [-2.43, 6.589, 19.499], [0.341, 5.895, 19.5], [-1.044, 1.048, 19.503], [-4.507, 4.512, 19.499], [-1.738, 3.818, 19.502], [1.032, 3.126, 19.502], [-8.66, 10.741, 19.501], [-10.738, 8.665, 19.504], [-4.724, 8.882, 21.077], [-1.955, 8.192, 21.077], [-6.801, 6.806, 21.076], [-4.033, 6.114, 21.079], [-1.263, 5.422, 21.082], [1.506, 4.729, 21.082], [-8.187, 12.344, 21.082], [-3.341, 3.345, 21.081], [-0.571, 2.652, 21.082], [-10.264, 10.268, 21.082], [-7.494, 9.574, 21.08], [-9.571, 7.498, 21.081], [-5.87, 10.031, 22.76], [-7.254, 5.185, 22.76], [-7.947, 7.954, 22.76], [-5.177, 7.262, 22.761], [-2.408, 6.57, 22.762], [0.36, 5.878, 22.763], [-1.026, 1.031, 22.763], [-4.485, 4.493, 22.762], [-1.717, 3.801, 22.764], [1.052, 3.108, 22.763], [-8.641, 10.724, 22.763], [-10.718, 8.646, 22.763], [-6.342, 8.426, 22.761], [-3.573, 7.734, 22.762], [-8.419, 6.349, 22.761], [-5.65, 5.658, 22.761], [-2.881, 4.966, 22.763], [-0.113, 4.273, 22.764], [2.657, 3.58, 22.764], [-0.804, 7.042, 22.763], [-2.19, 2.196, 22.764], [0.58, 1.503, 22.764], [-9.113, 9.118, 22.763], [-7.036, 11.195, 22.763], [-4.727, 8.885, 24.442], [-1.956, 8.192, 24.441], [-6.804, 6.808, 24.44], [-4.033, 6.115, 24.444], [-1.264, 5.423, 24.447], [1.502, 4.731, 24.446], [-8.191, 12.346, 24.442], [-3.342, 3.345, 24.447], [-0.575, 2.653, 24.443], [-10.268, 10.268, 24.442], [-7.497, 9.576, 24.441], [-9.574, 7.498, 24.442], [-5.897, 10.05, 26.024], [-7.279, 5.205, 26.018], [-7.973, 7.973, 26.022], [-5.202, 7.283, 26.02], [-2.43, 6.589, 26.024], [0.335, 5.897, 26.021], [-1.054, 1.049, 26.023], [-4.509, 4.511, 26.024], [-1.741, 3.819, 26.024], [1.025, 3.128, 26.022], [-8.667, 10.739, 26.02], [-10.743, 8.662, 26.022]]}, "structure_relaxed_in_r2scan": {"lattice_angstrom": [[4.154, 4.154, 0.0], [-12.462, 8.308, 0.0], [4.519, -2.486, 42.471]], "species": ["B", "B", "B", "B", "B", "B", "B", "B", "B", "B", "B", "B", "W", "W", "W", "W", "W", "W", "W", "W", "W", "W", "W", "W", "B", "B", "B", "B", "B", "B", "B", "B", "B", "B", "B", "B", "B", "B", "B", "B", "B", "B", "B", "B", "B", "B", "B", "B", "W", "In", "In", "In", "In", "In", "In", "As", "As", "As", "As", "As", "Ga", "Ga", "Ga", "Ga", "Ga", "As", "As", "As", "As", "As", "In", "In", "In", "In", "In", "As", "As", "As", "As", "As", "Ga", "Ga", "Ga", "Ga", "Ga", "As", "As", "As", "As", "As", "In", "In", "In", "In", "In", "As", "As", "As", "As", "As", "Ga", "Ga", "Ga", "Ga", "Ga", "As", "As", "As", "As", "As", "In", "In", "In", "In", "In", "As", "As", "As", "As", "As", "Ga", "Ga", "Ga", "Ga", "Ga", "As", "As", "As", "As", "As", "In", "In", "In", "In", "In", "B", "B", "B", "B", "B", "B", "B", "B", "B", "B", "B", "B", "B", "B", "B", "B", "B", "B", "B", "B", "B", "B", "B", "B", "W", "W", "W", "W", "W", "W", "W", "W", "W", "W", "W", "W", "B", "B", "B", "B", "B", "B", "B", "B", "B", "B", "B", "B", "B", "B", "B", "B", "B", "B", "B", "B", "B", "B", "B", "B", "W", "W", "W", "W", "W", "W", "W", "W", "W", "W", "W", "W", "B", "B", "B", "B", "B", "B", "B", "B", "B", "B", "B", "B", "B", "B", "B", "B", "B", "B", "B", "B", "B", "B", "B", "B", "W", "W", "W", "W", "W", "W", "W", "W", "W", "W", "W", "W", "B", "B", "B", "B", "B", "B", "B", "B", "B", "B", "B", "B"], "cartesian_positions_angstrom": [[0.451, 3.752, -15.786], [-6.474, 10.678, -15.795], [-11.32, 9.292, -15.79], [-0.244, 6.522, -15.794], [-2.319, 4.445, -15.795], [-8.551, 8.599, -15.797], [-5.089, 5.133, -15.794], [-1.628, 1.674, -15.783], [-9.245, 11.37, -15.785], [-3.014, 7.213, -15.787], [-5.782, 7.907, -15.789], [-7.859, 5.827, -15.788], [-0.728, 4.928, -14.185], [-7.636, 11.839, -14.181], [-1.4, 7.696, -14.177], [-3.501, 5.611, -14.189], [-0.023, 2.154, -14.173], [-6.959, 9.077, -14.177], [-9.024, 6.993, -14.184], [-2.793, 2.832, -14.191], [-9.726, 9.784, -14.197], [2.047, 4.227, -14.155], [-6.251, 6.3, -14.191], [-4.179, 8.38, -14.19], [-5.096, 5.146, -12.573], [-6.513, 10.715, -12.534], [-11.347, 9.319, -12.57], [0.416, 3.783, -12.539], [-0.261, 6.54, -12.52], [-1.854, 6.053, -12.519], [-3.024, 7.211, -12.52], [-7.428, 7.473, -12.562], [-9.265, 11.392, -12.511], [-8.58, 8.639, -12.528], [-1.175, 3.303, -12.566], [-0.479, 0.526, -12.53], [-7.881, 5.875, -12.519], [-8.111, 10.23, -12.518], [-5.821, 7.916, -12.54], [-2.35, 4.462, -12.585], [-1.646, 1.691, -12.483], [-6.697, 4.703, -12.523], [1.586, 2.621, -12.464], [-5.348, 9.562, -12.488], [0.893, 5.379, -12.499], [-4.641, 6.735, -12.492], [-3.946, 3.98, -12.502], [-10.172, 8.159, -12.582], [-4.183, 8.389, -11.07], [-10.51, 10.06, -10.208], [-2.007, 2.387, -10.183], [-1.978, 5.226, -10.11], [-10.541, 7.199, -10.116], [-5.62, 4.456, -10.189], [-6.827, 7.949, -10.135], [-4.12, 6.312, -8.867], [-8.387, 6.137, -8.864], [-8.377, 10.354, -8.665], [0.014, 6.243, -8.657], [-0.017, 2.067, -8.533], [-8.366, 8.278, -7.286], [-4.115, 4.192, -7.294], [-4.154, 8.296, -7.322], [-0.036, -0.037, -7.251], [0.008, 4.176, -7.246], [-10.412, 8.286, -5.907], [-6.227, 4.167, -5.961], [-6.246, 8.294, -5.967], [2.067, 4.152, -5.888], [-2.072, 4.169, -5.901], [-6.231, 10.385, -4.323], [-2.077, 6.231, -4.323], [-6.231, 6.231, -4.323], [-10.385, 10.385, -4.323], [-2.077, 2.077, -4.323], [-8.308, 6.231, -2.726], [0.0, 6.231, -2.726], [-4.154, 6.231, -2.726], [-8.308, 10.385, -2.726], [0.0, 2.077, -2.726], [-8.308, 8.308, -1.363], [-4.154, 4.154, -1.363], [-4.154, 8.308, -1.363], [0.0, 0.0, -1.363], [0.0, 4.154, -1.363], [-10.385, 8.308, 0.0], [-6.231, 4.154, 0.0], [-6.231, 8.308, 0.0], [2.077, 4.154, 0.0], [-2.077, 4.154, 0.0], [-6.231, 10.385, 1.597], [-2.077, 6.231, 1.597], [-6.231, 6.231, 1.597], [-10.385, 10.385, 1.597], [-2.077, 2.077, 1.597], [-8.308, 6.231, 3.195], [0.0, 6.231, 3.195], [-4.154, 6.231, 3.195], [-8.308, 10.385, 3.195], [0.0, 2.077, 3.195], [-8.308, 8.308, 4.557], [-4.154, 4.154, 4.557], [-4.154, 8.308, 4.557], [0.0, 0.0, 4.557], [0.0, 4.154, 4.557], [-10.386, 8.307, 5.914], [-6.236, 4.151, 5.909], [-6.228, 8.307, 5.909], [2.077, 4.152, 5.915], [-2.077, 4.151, 5.914], [-6.233, 6.228, 7.496], [-2.085, 6.23, 7.505], [-6.227, 10.381, 7.505], [2.057, 2.074, 7.515], [-2.062, 2.075, 7.515], [-8.307, 10.351, 9.08], [-0.006, 6.257, 9.081], [-4.17, 6.224, 9.105], [-8.297, 6.228, 9.105], [-0.003, 2.072, 9.121], [-4.156, 8.303, 10.439], [-0.002, 4.199, 10.45], [-8.312, 12.407, 10.451], [-8.311, 8.304, 10.468], [-4.16, 4.149, 10.47], [-2.111, 8.273, 11.854], [-6.205, 8.336, 11.849], [2.074, 4.152, 11.794], [-10.374, 8.266, 11.81], [-2.093, 4.181, 11.81], [1.431, 2.06, 13.249], [-1.416, 2.085, 13.251], [-6.243, 6.232, 13.393], [-2.114, 6.196, 13.512], [-6.18, 10.405, 13.518], [-8.443, 6.352, 15.549], [-4.043, 6.141, 15.566], [-3.576, 7.744, 15.589], [-0.81, 7.05, 15.588], [-4.755, 8.906, 15.599], [-7.52, 9.6, 15.593], [-5.651, 5.657, 15.617], [2.647, 3.594, 15.596], [-9.119, 9.125, 15.614], [-2.205, 2.2, 15.577], [-6.832, 6.832, 15.626], [0.57, 1.506, 15.65], [-10.283, 10.291, 15.586], [-0.108, 4.27, 15.641], [-7.061, 11.215, 15.608], [-1.271, 5.434, 15.623], [1.484, 4.746, 15.608], [-2.888, 4.966, 15.624], [-6.35, 8.44, 15.638], [-3.366, 3.369, 15.622], [-8.226, 12.376, 15.648], [-9.599, 7.525, 15.626], [-0.598, 2.679, 15.66], [-1.982, 8.207, 15.638], [-5.193, 7.28, 17.252], [-7.284, 5.204, 17.258], [-8.666, 10.744, 17.254], [1.034, 3.127, 17.273], [0.343, 5.9, 17.251], [-1.054, 1.056, 17.276], [-2.432, 6.591, 17.275], [-1.745, 3.817, 17.264], [-4.508, 4.515, 17.263], [-7.971, 7.973, 17.264], [-10.738, 8.668, 17.259], [-5.892, 10.052, 17.275], [-6.801, 6.806, 18.862], [-7.494, 9.573, 18.865], [-1.956, 8.194, 18.865], [-4.033, 6.113, 18.863], [1.505, 4.73, 18.867], [-10.265, 10.268, 18.868], [-0.573, 2.654, 18.87], [-3.344, 3.345, 18.869], [-4.724, 8.882, 18.87], [-9.57, 7.498, 18.87], [-8.187, 12.345, 18.867], [-1.263, 5.424, 18.873], [-5.894, 10.05, 19.47], [-7.281, 5.208, 19.468], [-7.972, 7.977, 19.465], [-5.202, 7.283, 19.466], [-2.434, 6.592, 19.471], [0.336, 5.899, 19.471], [-1.049, 1.053, 19.476], [-4.513, 4.517, 19.468], [-1.743, 3.823, 19.472], [1.028, 3.131, 19.474], [-8.665, 10.743, 19.467], [-10.742, 8.669, 19.472], [-4.722, 8.884, 21.087], [-1.954, 8.19, 21.092], [-6.8, 6.802, 21.079], [-4.033, 6.108, 21.081], [-1.262, 5.418, 21.083], [1.511, 4.724, 21.089], [-8.185, 12.34, 21.076], [-3.34, 3.344, 21.081], [-0.566, 2.649, 21.09], [-10.262, 10.268, 21.085], [-7.492, 9.574, 21.093], [-9.566, 7.493, 21.083], [-5.874, 10.032, 22.777], [-7.26, 5.186, 22.782], [-7.951, 7.956, 22.776], [-5.182, 7.265, 22.775], [-2.415, 6.57, 22.773], [0.356, 5.878, 22.774], [-1.027, 1.032, 22.773], [-4.49, 4.494, 22.774], [-1.719, 3.8, 22.774], [1.05, 3.109, 22.776], [-8.644, 10.725, 22.777], [-10.72, 8.648, 22.773], [-6.34, 8.423, 22.773], [-3.572, 7.73, 22.77], [-8.417, 6.344, 22.783], [-5.65, 5.652, 22.774], [-2.88, 4.96, 22.778], [-0.11, 4.266, 22.771], [2.66, 3.574, 22.784], [-0.804, 7.036, 22.772], [-2.186, 2.189, 22.772], [0.583, 1.497, 22.776], [-9.109, 9.114, 22.769], [-7.033, 11.189, 22.77], [-4.726, 8.878, 24.472], [-1.955, 8.185, 24.473], [-6.798, 6.805, 24.466], [-4.032, 6.112, 24.455], [-1.258, 5.417, 24.464], [1.508, 4.725, 24.463], [-8.181, 12.34, 24.458], [-3.337, 3.34, 24.46], [-0.567, 2.649, 24.468], [-10.258, 10.259, 24.464], [-7.489, 9.572, 24.483], [-9.572, 7.5, 24.468], [-5.894, 10.055, 26.087], [-7.28, 5.206, 26.081], [-7.973, 7.976, 26.086], [-5.203, 7.286, 26.08], [-2.434, 6.59, 26.079], [0.336, 5.896, 26.072], [-1.051, 1.053, 26.077], [-4.51, 4.514, 26.078], [-1.74, 3.82, 26.07], [1.027, 3.13, 26.077], [-8.667, 10.746, 26.08], [-10.742, 8.666, 26.084]]}}, {"contact_face": "(0001)", "contact_strains_percent": [6.7, -4.9], "area_angstrom2": 103.5, "formula": "As48B182Ga24In29W80", "electron_barrier_eV": -0.31, "hole_barrier_eV": 0.83, "interface_energy_J_per_m2": 2.1, "rough_electron_barriers_at_the_semiconductors_upper_and_lower_faces_from_the_field_in_its_middle_eV": [-0.12, -0.5], "k_mesh": [4, 2, 1], "largest_force_eV_per_angstrom": 0.064, "relaxation_settled": true, "thickest_mixed_layer_angstrom": 0.0, "contact_atoms": 262, "contact_atoms_over_3.6_angstrom_from_the_semiconductors": 209, "structure_from_the_learned_potential": {"lattice_angstrom": [[-8.308, 0.0, 0.0], [-4.154, -12.462, 0.0], [-3.475, -1.696, 48.887]], "species": ["B", "B", "B", "B", "B", "B", "B", "B", "B", "B", "B", "B", "B", "W", "W", "W", "W", "W", "W", "W", "W", "W", "W", "W", "W", "W", "B", "B", "B", "B", "B", "B", "B", "B", "B", "B", "B", "B", "B", "B", "B", "B", "B", "B", "B", "B", "B", "B", "B", "B", "B", "B", "W", "In", "In", "In", "In", "In", "In", "As", "As", "As", "As", "As", "As", "Ga", "Ga", "Ga", "Ga", "Ga", "Ga", "As", "As", "As", "As", "As", "As", "In", "In", "In", "In", "In", "In", "As", "As", "As", "As", "As", "As", "Ga", "Ga", "Ga", "Ga", "Ga", "Ga", "As", "As", "As", "As", "As", "As", "In", "In", "In", "In", "In", "In", "As", "As", "As", "As", "As", "As", "Ga", "Ga", "Ga", "Ga", "Ga", "Ga", "As", "As", "As", "As", "As", "As", "In", "In", "In", "In", "In", "In", "As", "As", "As", "As", "As", "As", "Ga", "Ga", "Ga", "Ga", "Ga", "Ga", "As", "As", "As", "As", "As", "As", "In", "In", "In", "In", "In", "W", "B", "B", "B", "B", "B", "B", "B", "B", "B", "B", "B", "B", "B", "B", "B", "B", "B", "B", "B", "B", "B", "B", "B", "B", "B", "B", "W", "W", "W", "W", "W", "W", "W", "W", "W", "W", "W", "W", "W", "B", "B", "B", "B", "B", "B", "B", "B", "B", "B", "B", "B", "B", "B", "B", "B", "B", "B", "B", "B", "B", "B", "B", "B", "B", "B", "W", "W", "W", "W", "W", "W", "W", "W", "W", "W", "W", "W", "W", "B", "B", "B", "B", "B", "B", "B", "B", "B", "B", "B", "B", "B", "B", "B", "B", "B", "B", "B", "B", "B", "B", "B", "B", "B", "B", "W", "W", "W", "W", "W", "W", "W", "W", "W", "W", "W", "W", "W", "B", "B", "B", "B", "B", "B", "B", "B", "B", "B", "B", "B", "B", "B", "B", "B", "B", "B", "B", "B", "B", "B", "B", "B", "B", "B", "W", "W", "W", "W", "W", "W", "W", "W", "W", "W", "W", "W", "W", "B", "B", "B", "B", "B", "B", "B", "B", "B", "B", "B", "B", "B", "B", "B", "B", "B", "B", "B", "B", "B", "B", "B", "B", "B", "B", "W", "W", "W", "W", "W", "W", "W", "W", "W", "W", "W", "W", "W", "B", "B", "B", "B", "B", "B", "B", "B", "B", "B", "B", "B", "B"], "cartesian_positions_angstrom": [[-4.299, -9.274, -15.657], [-4.614, -12.152, -15.657], [-6.862, -7.357, -15.653], [-3.34, -0.647, -15.651], [-9.736, -8.314, -15.654], [-9.083, -2.572, -15.657], [-3.66, -3.524, -15.652], [-7.172, -10.232, -15.646], [-3.979, -6.396, -15.652], [-10.052, -11.192, -15.648], [-9.406, -5.431, -15.654], [-6.215, -1.606, -15.646], [-6.548, -4.475, -15.651], [-2.537, -2.221, -14.103], [-7.972, -1.26, -14.101], [-5.75, -6.056, -14.1], [-8.619, -7.02, -14.1], [-3.178, -7.97, -14.092], [-11.81, -10.841, -14.093], [-5.104, -0.307, -14.089], [-8.946, -9.889, -14.089], [-6.364, -11.816, -14.081], [-6.055, -8.927, -14.081], [-8.304, -4.138, -14.097], [-2.871, -5.093, -14.084], [-5.421, -3.183, -14.082], [-4.337, -1.913, -12.487], [-8.178, -11.505, -12.496], [-9.003, -2.512, -12.495], [-3.917, -6.362, -12.473], [-4.227, -9.231, -12.476], [-9.354, -5.43, -12.502], [-7.568, -5.764, -12.488], [-7.877, -8.618, -12.467], [-6.926, 0.013, -12.477], [-6.122, -1.551, -12.462], [-4.529, -12.12, -12.463], [-9.638, -8.286, -12.472], [-9.972, -11.178, -12.468], [-10.448, -6.727, -12.45], [-7.211, -2.851, -12.484], [-10.751, -9.555, -12.455], [-3.266, -0.618, -12.445], [-7.11, -10.2, -12.458], [-6.775, -7.342, -12.443], [-4.985, -7.66, -12.434], [-5.294, -10.538, -12.451], [-3.591, -3.479, -12.445], [-1.477, -0.934, -12.427], [-4.661, -4.798, -12.437], [-6.433, -4.464, -12.435], [-1.817, -3.82, -12.423], [-8.281, -4.143, -11.082], [-2.338, -2.108, -10.445], [-5.967, -6.18, -10.433], [-10.388, -10.379, -10.279], [-6.219, -10.391, -10.238], [-10.36, -6.113, -10.181], [-6.249, -2.185, -10.171], [-8.481, -2.176, -8.778], [-8.14, -6.128, -8.779], [-8.312, -10.362, -8.684], [-4.137, -10.404, -8.668], [-4.188, -2.082, -8.609], [-4.106, -6.215, -8.606], [-8.271, -8.279, -7.328], [-8.305, -4.151, -7.294], [-4.115, -8.317, -7.272], [-4.151, -4.15, -7.224], [-4.18, 0.024, -7.277], [-0.022, -0.029, -7.323], [-10.34, -8.297, -5.95], [-2.059, -4.159, -5.921], [-6.207, -8.302, -5.951], [-6.244, -4.149, -5.923], [-6.26, -0.013, -5.949], [-2.09, -0.006, -5.95], [-10.385, -10.385, -4.323], [-2.077, -6.231, -4.323], [-6.231, -10.385, -4.323], [-6.231, -6.231, -4.323], [-6.231, -2.077, -4.323], [-2.077, -2.077, -4.323], [-8.308, -10.385, -2.726], [-8.308, -6.231, -2.726], [-4.154, -10.385, -2.726], [-4.154, -6.231, -2.726], [-4.154, -2.077, -2.726], [-8.308, -2.077, -2.726], [-8.308, -8.308, -1.363], [-8.308, -4.154, -1.363], [-4.154, -8.308, -1.363], [-4.154, -4.154, -1.363], [-4.154, 0.0, -1.363], [0.0, 0.0, -1.363], [-10.385, -8.308, 0.0], [-2.077, -4.154, 0.0], [-6.231, -8.308, 0.0], [-6.231, -4.154, 0.0], [-6.231, 0.0, 0.0], [-2.077, 0.0, 0.0], [-10.385, -10.385, 1.597], [-2.077, -6.231, 1.597], [-6.231, -10.385, 1.597], [-6.231, -6.231, 1.597], [-6.231, -2.077, 1.597], [-2.077, -2.077, 1.597], [-8.308, -10.385, 3.195], [-8.308, -6.231, 3.195], [-4.154, -10.385, 3.195], [-4.154, -6.231, 3.195], [-4.154, -2.077, 3.195], [-8.308, -2.077, 3.195], [-8.308, -8.308, 4.557], [-8.308, -4.154, 4.557], [-4.154, -8.308, 4.557], [-4.154, -4.154, 4.557], [-4.154, 0.0, 4.557], [0.0, 0.0, 4.557], [-10.388, -8.308, 5.92], [-2.079, -4.15, 5.915], [-6.228, -8.311, 5.926], [-6.229, -4.165, 5.922], [-6.232, -0.034, 5.939], [-2.079, 0.02, 5.946], [-10.408, -10.394, 7.491], [-10.374, -6.223, 7.506], [-2.108, -2.078, 7.508], [-6.217, -6.237, 7.518], [-6.244, -2.12, 7.547], [-6.228, -10.356, 7.555], [-8.297, -6.239, 9.102], [-8.352, -10.391, 9.109], [-8.353, -2.096, 9.115], [-4.132, -6.209, 9.127], [-4.129, -10.313, 9.154], [-4.157, -2.16, 9.16], [-4.18, -12.441, 10.397], [-4.226, -0.037, 10.4], [-8.328, -8.312, 10.462], [-8.342, -4.18, 10.477], [-4.017, -8.215, 10.545], [-4.11, -4.222, 10.598], [-2.135, -0.066, 11.734], [-6.194, -8.315, 11.747], [-10.446, -12.47, 11.788], [-6.286, -4.174, 11.869], [-2.004, -4.474, 12.027], [-10.268, -8.005, 12.052], [-7.037, -6.31, 13.216], [-6.307, -10.421, 13.252], [-1.961, -2.201, 13.259], [-10.417, -10.304, 13.266], [-6.485, -2.08, 13.453], [-10.007, -6.197, 14.044], [-8.625, -2.044, 15.405], [-3.535, -5.878, 15.406], [-2.793, -7.497, 15.414], [-2.446, -4.556, 15.424], [-8.216, -6.496, 15.43], [-11.414, -10.336, 15.444], [-5.012, -2.664, 15.459], [-8.959, -4.868, 15.46], [-9.297, -7.83, 15.463], [-5.951, -11.31, 15.468], [-5.333, -5.526, 15.474], [-3.238, -2.984, 15.477], [-6.731, -9.704, 15.48], [-7.556, -0.738, 15.483], [-9.593, -10.674, 15.483], [-4.177, -11.637, 15.486], [-2.136, -1.688, 15.487], [-6.378, -6.84, 15.489], [-5.756, -1.071, 15.497], [-6.096, -3.957, 15.495], [-3.881, -8.77, 15.499], [-7.854, -3.608, 15.5], [-8.821, -12.254, 15.505], [-8.513, -9.384, 15.508], [-2.912, -0.116, 15.518], [-5.63, -8.421, 15.526], [-10.022, -6.182, 17.08], [-4.562, -7.138, 17.088], [-7.461, -8.087, 17.089], [-4.253, -4.269, 17.091], [-1.385, -3.299, 17.094], [-7.142, -5.225, 17.095], [-10.653, -11.934, 17.107], [-10.35, -9.062, 17.105], [-7.764, -10.977, 17.107], [-1.056, -0.441, 17.11], [-4.893, -10.033, 17.11], [-3.939, -1.399, 17.111], [-6.809, -2.349, 17.125], [-3.459, -5.844, 18.649], [-6.341, -6.803, 18.648], [-9.226, -7.753, 18.655], [-3.143, -2.976, 18.656], [-8.909, -4.895, 18.657], [-6.661, -9.675, 18.657], [-8.576, -2.013, 18.661], [-9.537, -10.636, 18.66], [-6.016, -3.934, 18.661], [-2.82, -0.097, 18.667], [-4.101, -11.6, 18.668], [-3.787, -8.718, 18.665], [-5.696, -1.05, 18.67], [-4.246, -4.269, 19.307], [-1.375, -3.311, 19.313], [-6.804, -2.349, 19.322], [-3.926, -1.39, 19.32], [-4.566, -7.138, 19.307], [-10.003, -6.182, 19.328], [-7.13, -5.226, 19.31], [-4.889, -10.014, 19.318], [-10.322, -9.052, 19.317], [-7.45, -8.093, 19.306], [-1.053, -0.432, 19.319], [-10.639, -11.932, 19.319], [-7.763, -10.973, 19.316], [-6.018, -3.929, 20.876], [-3.143, -2.969, 20.877], [-8.578, -2.01, 20.881], [-5.698, -1.049, 20.883], [-6.339, -6.801, 20.871], [-3.462, -5.843, 20.873], [-8.898, -4.886, 20.876], [-6.661, -9.674, 20.876], [-3.785, -8.716, 20.878], [-9.217, -7.757, 20.875], [-2.823, -0.091, 20.88], [-4.102, -11.595, 20.881], [-9.535, -10.634, 20.879], [-5.268, -5.531, 22.464], [-2.392, -4.573, 22.465], [-7.823, -3.614, 22.465], [-4.947, -2.656, 22.465], [-5.587, -8.405, 22.464], [-2.711, -7.447, 22.466], [-8.142, -6.489, 22.464], [-5.906, -11.281, 22.466], [-11.338, -10.322, 22.466], [-8.462, -9.364, 22.466], [-2.072, -1.696, 22.465], [-7.504, -0.737, 22.466], [-8.781, -12.24, 22.467], [-4.193, -4.237, 22.466], [-1.317, -3.278, 22.468], [-6.749, -2.32, 22.468], [-3.873, -1.36, 22.468], [-4.513, -7.111, 22.465], [-9.945, -6.153, 22.467], [-7.069, -5.196, 22.465], [-4.833, -9.987, 22.467], [-10.264, -9.028, 22.467], [-7.388, -8.069, 22.465], [-0.998, -0.401, 22.469], [-10.584, -11.904, 22.468], [-7.708, -10.945, 22.467], [-6.024, -3.922, 24.06], [-3.148, -2.963, 24.059], [-8.58, -2.004, 24.06], [-5.704, -1.045, 24.06], [-6.343, -6.797, 24.059], [-3.468, -5.838, 24.058], [-8.899, -4.88, 24.059], [-6.662, -9.672, 24.06], [-3.787, -8.714, 24.06], [-9.218, -7.756, 24.059], [-2.828, -0.086, 24.06], [-4.106, -11.59, 24.06], [-9.538, -10.631, 24.06], [-4.252, -4.259, 25.619], [-1.376, -3.3, 25.62], [-6.809, -2.341, 25.62], [-3.933, -1.383, 25.62], [-4.572, -7.135, 25.619], [-10.004, -6.176, 25.619], [-7.128, -5.217, 25.62], [-4.891, -10.011, 25.62], [-10.324, -9.052, 25.62], [-7.448, -8.093, 25.62], [-1.057, -0.424, 25.62], [-10.643, -11.928, 25.62], [-7.767, -10.969, 25.62], [-6.027, -3.925, 26.276], [-3.151, -2.966, 26.276], [-8.584, -2.008, 26.276], [-5.707, -1.049, 26.276], [-6.347, -6.801, 26.275], [-3.471, -5.842, 26.275], [-8.903, -4.884, 26.275], [-6.666, -9.677, 26.276], [-3.79, -8.719, 26.276], [-9.223, -7.76, 26.276], [-2.832, -0.091, 26.276], [-4.11, -11.595, 26.276], [-9.542, -10.636, 26.276], [-4.254, -4.261, 27.837], [-1.377, -3.302, 27.838], [-6.81, -2.344, 27.838], [-3.934, -1.385, 27.838], [-4.574, -7.138, 27.837], [-10.005, -6.179, 27.838], [-7.13, -5.22, 27.838], [-4.893, -10.014, 27.838], [-10.325, -9.055, 27.838], [-7.45, -8.096, 27.838], [-1.058, -0.427, 27.839], [-10.644, -11.931, 27.839], [-7.769, -10.972, 27.838], [-5.331, -5.531, 29.428], [-2.453, -4.572, 29.428], [-7.885, -3.613, 29.431], [-5.011, -2.654, 29.43], [-5.65, -8.408, 29.429], [-2.773, -7.449, 29.429], [-8.205, -6.49, 29.43], [-5.968, -11.283, 29.432], [-11.401, -10.325, 29.432], [-8.525, -9.366, 29.431], [-2.133, -1.696, 29.432], [-7.566, -0.738, 29.433], [-8.844, -12.241, 29.432], [-6.085, -3.948, 29.43], [-3.208, -2.989, 29.428], [-8.64, -2.031, 29.431], [-5.765, -1.073, 29.432], [-6.405, -6.825, 29.43], [-3.528, -5.866, 29.426], [-8.96, -4.908, 29.43], [-6.724, -9.701, 29.431], [-3.848, -8.743, 29.428], [-9.28, -7.784, 29.43], [-2.889, -0.114, 29.431], [-4.167, -11.619, 29.432], [-9.6, -10.66, 29.432], [-4.257, -4.259, 31.012], [-1.381, -3.3, 31.019], [-6.816, -2.34, 31.021], [-3.938, -1.382, 31.018], [-4.579, -7.133, 31.014], [-10.014, -6.174, 31.017], [-7.138, -5.216, 31.019], [-4.898, -10.01, 31.018], [-10.331, -9.052, 31.018], [-7.455, -8.091, 31.019], [-1.062, -0.424, 31.021], [-10.65, -11.927, 31.024], [-7.775, -10.967, 31.02], [-6.029, -3.927, 32.58], [-3.151, -2.968, 32.576], [-8.587, -2.008, 32.584], [-5.71, -1.048, 32.588], [-6.348, -6.797, 32.585], [-3.473, -5.84, 32.555], [-8.911, -4.882, 32.586], [-6.67, -9.673, 32.583], [-3.795, -8.712, 32.577], [-9.232, -7.756, 32.581], [-2.835, -0.088, 32.582], [-4.112, -11.593, 32.584], [-9.546, -10.634, 32.586]]}, "structure_relaxed_in_r2scan": {"lattice_angstrom": [[-8.308, 0.0, 0.0], [-4.154, -12.462, 0.0], [-3.462, -1.702, 48.901]], "species": ["B", "B", "B", "B", "B", "B", "B", "B", "B", "B", "B", "B", "B", "W", "W", "W", "W", "W", "W", "W", "W", "W", "W", "W", "W", "W", "B", "B", "B", "B", "B", "B", "B", "B", "B", "B", "B", "B", "B", "B", "B", "B", "B", "B", "B", "B", "B", "B", "B", "B", "B", "B", "W", "In", "In", "In", "In", "In", "In", "As", "As", "As", "As", "As", "As", "Ga", "Ga", "Ga", "Ga", "Ga", "Ga", "As", "As", "As", "As", "As", "As", "In", "In", "In", "In", "In", "In", "As", "As", "As", "As", "As", "As", "Ga", "Ga", "Ga", "Ga", "Ga", "Ga", "As", "As", "As", "As", "As", "As", "In", "In", "In", "In", "In", "In", "As", "As", "As", "As", "As", "As", "Ga", "Ga", "Ga", "Ga", "Ga", "Ga", "As", "As", "As", "As", "As", "As", "In", "In", "In", "In", "In", "In", "As", "As", "As", "As", "As", "As", "Ga", "Ga", "Ga", "Ga", "Ga", "Ga", "As", "As", "As", "As", "As", "As", "In", "In", "In", "In", "In", "W", "B", "B", "B", "B", "B", "B", "B", "B", "B", "B", "B", "B", "B", "B", "B", "B", "B", "B", "B", "B", "B", "B", "B", "B", "B", "B", "W", "W", "W", "W", "W", "W", "W", "W", "W", "W", "W", "W", "W", "B", "B", "B", "B", "B", "B", "B", "B", "B", "B", "B", "B", "B", "B", "B", "B", "B", "B", "B", "B", "B", "B", "B", "B", "B", "B", "W", "W", "W", "W", "W", "W", "W", "W", "W", "W", "W", "W", "W", "B", "B", "B", "B", "B", "B", "B", "B", "B", "B", "B", "B", "B", "B", "B", "B", "B", "B", "B", "B", "B", "B", "B", "B", "B", "B", "W", "W", "W", "W", "W", "W", "W", "W", "W", "W", "W", "W", "W", "B", "B", "B", "B", "B", "B", "B", "B", "B", "B", "B", "B", "B", "B", "B", "B", "B", "B", "B", "B", "B", "B", "B", "B", "B", "B", "W", "W", "W", "W", "W", "W", "W", "W", "W", "W", "W", "W", "W", "B", "B", "B", "B", "B", "B", "B", "B", "B", "B", "B", "B", "B", "B", "B", "B", "B", "B", "B", "B", "B", "B", "B", "B", "B", "B", "W", "W", "W", "W", "W", "W", "W", "W", "W", "W", "W", "W", "W", "B", "B", "B", "B", "B", "B", "B", "B", "B", "B", "B", "B", "B"], "cartesian_positions_angstrom": [[-4.294, -9.272, -15.656], [-4.619, -12.144, -15.658], [-6.849, -7.354, -15.656], [-3.338, -0.643, -15.66], [-9.733, -8.312, -15.654], [-9.082, -2.57, -15.656], [-3.657, -3.518, -15.662], [-7.166, -10.232, -15.649], [-3.97, -6.393, -15.659], [-10.05, -11.185, -15.651], [-9.397, -5.434, -15.656], [-6.215, -1.603, -15.654], [-6.541, -4.477, -15.657], [-2.558, -2.215, -14.113], [-7.974, -1.253, -14.094], [-5.751, -6.071, -14.109], [-8.595, -7.023, -14.093], [-3.177, -7.959, -14.097], [-11.81, -10.833, -14.094], [-5.117, -0.304, -14.096], [-8.959, -9.888, -14.086], [-6.361, -11.822, -14.078], [-6.06, -8.918, -14.079], [-8.303, -4.127, -14.125], [-2.892, -5.068, -14.081], [-5.421, -3.175, -14.082], [-4.335, -1.899, -12.517], [-8.174, -11.502, -12.548], [-9.014, -2.506, -12.525], [-3.907, -6.363, -12.488], [-4.219, -9.229, -12.523], [-9.345, -5.417, -12.54], [-7.537, -5.755, -12.502], [-7.862, -8.612, -12.499], [-6.918, 0.017, -12.476], [-6.128, -1.552, -12.494], [-4.534, -12.113, -12.492], [-9.64, -8.28, -12.463], [-9.98, -11.173, -12.498], [-10.427, -6.711, -12.518], [-7.206, -2.853, -12.514], [-10.735, -9.548, -12.505], [-3.269, -0.614, -12.463], [-7.107, -10.203, -12.486], [-6.754, -7.341, -12.441], [-4.968, -7.653, -12.476], [-5.277, -10.53, -12.495], [-3.589, -3.468, -12.489], [-1.486, -0.922, -12.455], [-4.648, -4.796, -12.489], [-6.416, -4.468, -12.49], [-1.823, -3.797, -12.47], [-8.279, -4.131, -11.144], [-2.315, -2.18, -10.44], [-6.041, -6.106, -10.392], [-10.371, -10.378, -10.306], [-6.236, -10.375, -10.281], [-10.368, -6.071, -10.234], [-6.244, -2.182, -10.213], [-8.455, -2.144, -8.741], [-8.194, -6.192, -8.713], [-8.314, -10.397, -8.667], [-4.141, -10.382, -8.691], [-4.193, -2.093, -8.599], [-4.112, -6.23, -8.612], [-8.299, -8.313, -7.314], [-8.313, -4.16, -7.295], [-4.134, -8.318, -7.27], [-4.16, -4.165, -7.233], [-4.172, -0.004, -7.262], [-0.011, -0.01, -7.337], [-10.364, -8.307, -5.929], [-2.071, -4.156, -5.912], [-6.227, -8.308, -5.938], [-6.247, -4.154, -5.913], [-6.26, -0.005, -5.935], [-2.074, -0.003, -5.94], [-10.385, -10.385, -4.323], [-2.077, -6.231, -4.323], [-6.231, -10.385, -4.323], [-6.231, -6.231, -4.323], [-6.231, -2.077, -4.323], [-2.077, -2.077, -4.323], [-8.308, -10.385, -2.726], [-8.308, -6.231, -2.726], [-4.154, -10.385, -2.726], [-4.154, -6.231, -2.726], [-4.154, -2.077, -2.726], [-8.308, -2.077, -2.726], [-8.308, -8.308, -1.363], [-8.308, -4.154, -1.363], [-4.154, -8.308, -1.363], [-4.154, -4.154, -1.363], [-4.154, 0.0, -1.363], [0.0, 0.0, -1.363], [-10.385, -8.308, 0.0], [-2.077, -4.154, 0.0], [-6.231, -8.308, 0.0], [-6.231, -4.154, 0.0], [-6.231, 0.0, 0.0], [-2.077, 0.0, 0.0], [-10.385, -10.385, 1.597], [-2.077, -6.231, 1.597], [-6.231, -10.385, 1.597], [-6.231, -6.231, 1.597], [-6.231, -2.077, 1.597], [-2.077, -2.077, 1.597], [-8.308, -10.385, 3.195], [-8.308, -6.231, 3.195], [-4.154, -10.385, 3.195], [-4.154, -6.231, 3.195], [-4.154, -2.077, 3.195], [-8.308, -2.077, 3.195], [-8.308, -8.308, 4.557], [-8.308, -4.154, 4.557], [-4.154, -8.308, 4.557], [-4.154, -4.154, 4.557], [-4.154, 0.0, 4.557], [0.0, 0.0, 4.557], [-10.387, -8.302, 5.912], [-2.079, -4.153, 5.91], [-6.228, -8.3, 5.916], [-6.228, -4.165, 5.918], [-6.231, -0.033, 5.924], [-2.078, 0.025, 5.929], [-10.406, -10.398, 7.484], [-10.37, -6.223, 7.521], [-2.101, -2.071, 7.501], [-6.211, -6.234, 7.536], [-6.228, -2.113, 7.548], [-6.219, -10.353, 7.544], [-8.298, -6.241, 9.105], [-8.341, -10.39, 9.082], [-8.343, -2.092, 9.095], [-4.125, -6.209, 9.134], [-4.127, -10.311, 9.135], [-4.141, -2.15, 9.151], [-4.174, -12.438, 10.382], [-4.198, -0.022, 10.394], [-8.343, -8.335, 10.472], [-8.348, -4.16, 10.48], [-4.003, -8.229, 10.561], [-4.083, -4.208, 10.61], [-2.109, -0.035, 11.759], [-6.2, -8.286, 11.739], [-10.43, -12.464, 11.769], [-6.277, -4.19, 11.843], [-1.99, -4.45, 12.021], [-10.273, -8.015, 12.045], [-7.124, -6.302, 13.212], [-6.279, -10.37, 13.286], [-1.983, -2.183, 13.277], [-10.398, -10.314, 13.264], [-6.372, -2.091, 13.427], [-9.982, -6.188, 14.103], [-8.646, -2.045, 15.418], [-3.568, -5.87, 15.434], [-2.813, -7.479, 15.397], [-2.477, -4.564, 15.417], [-8.218, -6.504, 15.442], [-11.437, -10.334, 15.458], [-5.028, -2.673, 15.492], [-8.978, -4.876, 15.503], [-9.311, -7.82, 15.491], [-5.973, -11.315, 15.514], [-5.354, -5.532, 15.514], [-3.242, -2.986, 15.495], [-6.726, -9.705, 15.505], [-7.576, -0.752, 15.51], [-9.6, -10.672, 15.48], [-4.19, -11.632, 15.495], [-2.159, -1.694, 15.524], [-6.395, -6.833, 15.508], [-5.77, -1.072, 15.518], [-6.108, -3.95, 15.528], [-3.884, -8.764, 15.513], [-7.874, -3.614, 15.551], [-8.837, -12.255, 15.544], [-8.527, -9.388, 15.556], [-2.917, -0.117, 15.545], [-5.64, -8.422, 15.546], [-10.047, -6.178, 17.101], [-4.565, -7.146, 17.081], [-7.451, -8.09, 17.073], [-4.251, -4.267, 17.085], [-1.397, -3.299, 17.092], [-7.138, -5.235, 17.088], [-10.661, -11.935, 17.09], [-10.364, -9.053, 17.093], [-7.76, -10.977, 17.102], [-1.056, -0.436, 17.1], [-4.89, -10.028, 17.104], [-3.942, -1.406, 17.101], [-6.815, -2.354, 17.121], [-3.473, -5.839, 18.646], [-6.352, -6.798, 18.647], [-9.236, -7.75, 18.647], [-3.158, -2.968, 18.655], [-8.924, -4.888, 18.651], [-6.673, -9.674, 18.654], [-8.59, -2.01, 18.657], [-9.55, -10.633, 18.651], [-6.029, -3.929, 18.661], [-2.832, -0.092, 18.661], [-4.113, -11.595, 18.655], [-3.793, -8.715, 18.66], [-5.711, -1.049, 18.662], [-4.252, -4.264, 19.287], [-1.379, -3.301, 19.29], [-6.81, -2.347, 19.302], [-3.934, -1.383, 19.297], [-4.569, -7.137, 19.288], [-10.001, -6.179, 19.302], [-7.13, -5.224, 19.292], [-4.888, -10.011, 19.299], [-10.322, -9.053, 19.29], [-7.45, -8.093, 19.285], [-1.055, -0.429, 19.294], [-10.641, -11.93, 19.29], [-7.767, -10.969, 19.293], [-6.023, -3.921, 20.879], [-3.147, -2.962, 20.878], [-8.583, -1.998, 20.882], [-5.706, -1.038, 20.88], [-6.344, -6.799, 20.875], [-3.471, -5.835, 20.881], [-8.898, -4.88, 20.878], [-6.657, -9.671, 20.88], [-3.788, -8.714, 20.875], [-9.215, -7.754, 20.874], [-2.828, -0.087, 20.879], [-4.105, -11.593, 20.879], [-9.543, -10.628, 20.879], [-5.254, -5.525, 22.462], [-2.378, -4.565, 22.466], [-7.81, -3.606, 22.459], [-4.934, -2.648, 22.464], [-5.573, -8.399, 22.464], [-2.697, -7.44, 22.465], [-8.129, -6.481, 22.462], [-5.893, -11.276, 22.466], [-11.326, -10.316, 22.464], [-8.451, -9.358, 22.465], [-2.06, -1.69, 22.465], [-7.492, -0.731, 22.469], [-8.769, -12.234, 22.466], [-4.185, -4.233, 22.465], [-1.309, -3.275, 22.466], [-6.742, -2.316, 22.466], [-3.865, -1.357, 22.466], [-4.503, -7.11, 22.466], [-9.935, -6.151, 22.468], [-7.059, -5.192, 22.464], [-4.822, -9.985, 22.465], [-10.256, -9.026, 22.464], [-7.38, -8.068, 22.461], [-0.99, -0.398, 22.47], [-10.577, -11.901, 22.47], [-7.701, -10.942, 22.465], [-6.013, -3.922, 24.06], [-3.141, -2.962, 24.058], [-8.571, -2.005, 24.061], [-5.695, -1.048, 24.058], [-6.333, -6.8, 24.057], [-3.46, -5.839, 24.057], [-8.888, -4.88, 24.06], [-6.655, -9.674, 24.058], [-3.782, -8.714, 24.061], [-9.209, -7.757, 24.056], [-2.815, -0.089, 24.061], [-4.102, -11.588, 24.06], [-9.529, -10.635, 24.061], [-4.257, -4.259, 25.626], [-1.378, -3.301, 25.624], [-6.812, -2.344, 25.624], [-3.937, -1.383, 25.625], [-4.576, -7.134, 25.624], [-10.008, -6.176, 25.622], [-7.133, -5.217, 25.623], [-4.896, -10.011, 25.625], [-10.327, -9.052, 25.624], [-7.453, -8.094, 25.625], [-1.059, -0.425, 25.628], [-10.646, -11.929, 25.626], [-7.771, -10.97, 25.625], [-6.016, -3.929, 26.274], [-3.142, -2.968, 26.275], [-8.573, -2.009, 26.276], [-5.699, -1.053, 26.275], [-6.337, -6.803, 26.276], [-3.461, -5.844, 26.275], [-8.894, -4.886, 26.274], [-6.656, -9.679, 26.274], [-3.782, -8.72, 26.274], [-9.212, -7.763, 26.272], [-2.823, -0.094, 26.275], [-4.1, -11.595, 26.276], [-9.534, -10.638, 26.274], [-4.256, -4.263, 27.84], [-1.379, -3.306, 27.842], [-6.812, -2.346, 27.841], [-3.934, -1.389, 27.838], [-4.582, -7.144, 27.84], [-10.01, -6.182, 27.841], [-7.138, -5.223, 27.84], [-4.898, -10.016, 27.842], [-10.329, -9.058, 27.84], [-7.449, -8.104, 27.838], [-1.06, -0.432, 27.843], [-10.649, -11.933, 27.84], [-7.773, -10.976, 27.844], [-5.341, -5.54, 29.431], [-2.463, -4.582, 29.432], [-7.897, -3.622, 29.434], [-5.02, -2.662, 29.436], [-5.659, -8.416, 29.44], [-2.783, -7.458, 29.431], [-8.215, -6.499, 29.433], [-5.98, -11.29, 29.432], [-11.411, -10.332, 29.435], [-8.535, -9.374, 29.431], [-2.145, -1.704, 29.434], [-7.577, -0.744, 29.432], [-8.855, -12.248, 29.437], [-6.091, -3.953, 29.432], [-3.212, -2.995, 29.434], [-8.647, -2.036, 29.438], [-5.769, -1.077, 29.434], [-6.41, -6.831, 29.432], [-3.534, -5.872, 29.43], [-8.965, -4.913, 29.432], [-6.728, -9.706, 29.439], [-3.851, -8.749, 29.436], [-9.284, -7.79, 29.43], [-2.896, -0.118, 29.437], [-4.172, -11.623, 29.436], [-9.604, -10.665, 29.435], [-4.257, -4.264, 31.016], [-1.376, -3.311, 31.025], [-6.815, -2.345, 31.019], [-3.929, -1.392, 31.025], [-4.572, -7.144, 31.022], [-9.999, -6.188, 31.017], [-7.13, -5.222, 31.023], [-4.885, -10.022, 31.025], [-10.316, -9.067, 31.023], [-7.449, -8.101, 31.021], [-1.056, -0.43, 31.026], [-10.641, -11.937, 31.03], [-7.765, -10.978, 31.029], [-6.025, -3.924, 32.598], [-3.146, -2.967, 32.605], [-8.579, -2.007, 32.609], [-5.701, -1.048, 32.617], [-6.341, -6.798, 32.609], [-3.466, -5.843, 32.58], [-8.901, -4.884, 32.606], [-6.66, -9.673, 32.612], [-3.78, -8.722, 32.609], [-9.217, -7.761, 32.604], [-2.827, -0.088, 32.61], [-4.099, -11.598, 32.616], [-9.535, -10.639, 32.614]]}}], "notes_on_the_results": {"notes": ["at electron barriers under 0.17 eV the Fermi level is inside r²SCAN's own conduction band, whose electrons may hold the barrier up", "the search could add or remove atoms at the chemical potentials given, as if from a reservoir, and the interface energy includes what that gained; had the two crystals been their only source, with pure elements left over or the alloy's proportions shifted, the same cells would give 2.53 J/m², or less if those elements reacted in turn", "along (001) this ordered alloy is a stack of pure planes, and the search tried only three of each face's four endings, so which parent compound's layer meets the contact, and a surplus of up to a plane, may come from that limit or from only a slight preference", "the calculated gap is 0.2 to 0.4 eV narrower than the measured one"]}, "run_times": ["structure search with the learned potential PET-MAD, 3 runs (255 to 363 atoms): 1,955 to 2,272 s each on 16 vCPUs (AMD EPYC).", "r²SCAN relaxation in our DFT code, 2 runs (298 to 363 atoms): 652 to 749 s each on 60 vCPUs (AMD EPYC, Intel Xeon).", "r²SCAN single point in our DFT code (298 atoms): 574 s on 60 vCPUs (AMD EPYC).", "r²SCAN relaxation in our DFT code (255 atoms): 430 s on 16 vCPUs (AMD EPYC).", "r²SCAN single point in our DFT code, 2 runs (255 to 363 atoms): 215 to 372 s each on 60 vCPUs (AMD EPYC, Intel Xeon)."]}